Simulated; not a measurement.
{"defect": "a vacancy of Ge", "place": "8.7 Å into the Si₀.₇₅Ge₀.₂₅ from interface 1, strained Si₀.₇₅Ge₀.₂₅(110) under SiO₂", "stack": "SiO₂ on strained Si₀.₇₅Ge₀.₂₅(110)", "series": ["the Ge vacancy in a stack of SiO₂ on strained Si₀.₇₅Ge₀.₂₅(110), by its depth at interface 1, strained Si₀.₇₅Ge₀.₂₅(110) under SiO₂"], "model": "The clean cell has 231 atoms and is 10.9 × 11.5 Å in the plane. It repeats 19 Å of Si₀.₇₅Ge₀.₂₅ and 12 Å of amorphous SiO₂, with no vacuum. In the plane the Si₀.₇₅Ge₀.₂₅ has r²SCAN's lattice constant of Si (a = 5.444 Å). The alloy has its share of Ge in each plane, at random, but its atoms that bond to the film's anions are all Si, and so are those that bear H. Its band edges are those of a 16-atom cell, which in r²SCAN lay within 0.06 eV (about 10% of the gap) of the mean of six random 64-atom ones. The film is one small, fully bonded network of about 2.3 g/cm³, which stands in for the glass. The channel's atoms with one, two and three bonds to O number 10, 1 and 0 at interface 1, and 10, 0 and 0 at interface 2. The cell has the bonds of a model of SiO₂ on Si(110). That is one of 48 networks that were annealed by switching bonds under a model of springs, with six H atoms on chosen sorts of site. The learned potential PET-MAD relaxed the lowest, and r²SCAN chose among eight for a low energy, a clean gap, a small field in the channel and a usual density. The cell was aged until 47 anneals and pushes with PET-MAD proposed nothing that r²SCAN put 0.01 eV lower. r²SCAN then relaxed its atoms and its period. A real interface has many local structures, and this is only one.", "method": "Plane-wave PAW DFT in our DFT code, with waves that fade out about a cutoff of 510 eV and end at 561, the one k-point (¼, ¼, ¼) and 0.01 eV of Gaussian smearing. The meta-GGA r²SCAN and the screened hybrid HSE06 each relaxed all the atoms, at a fixed lattice. The learned potential PET-MAD, which knows no charge, relaxed 66 starts near this site and proposed 26 forms. Rough neutral single points, and then the relaxed states' orbitals, suggested which charges could be stable with the Fermi level between about -0.2 and 1.1 eV on HSE06's scale below. No charge past ±4 was tried, nor past ±2 in a cell that differs from the clean one only by an O atom or an added H. r²SCAN relaxed the likeliest forms, and some that were built by rule, with the charge +4, +3, +2, +1, 0, −1, −2, −3 or −4. In each charge that it held, it also relaxed any new form among the lowest two that another learned potential found from those forms and 32 or more distortions. That search had two rounds, whose starts and forms are counted together, repeats included. The second had more and other distortions, and handed up to twice as many forms to r²SCAN. HSE06 relaxed the lowest of them and further starts, with the charge +2, +1, 0, −1, −2, −3 or −4. Each charge's lowest state was then solved again, in every functional, with a free spin and a search for lower electronic states. A charge counts only if it stays at the defect. Its periodic images are removed by this study's own solution of Komsa and Pasquarello's model, with a Gaussian charge and a fitted dipole between layers of calculated permittivity, lined up at the far atoms. As a check, HSE06 relaxed each state again in a cell of twice the area, without that search. A layer's band edges are calculated apart, in the same functional on a k-mesh, and lined up by the potential at its inner atoms. They are the bulk material's, and lack a thin layer's confinement, though a monolayer's are those of the lone sheet. A crystal's have r²SCAN's shift from spin–orbit coupling, which nothing else has, and a glass's lie in the tails of its bands. No energy has vibrations or temperature.", "known_errors": "Against 10 measured levels of dangling bonds at Si and SiC under SiO₂, HSE06 was 0.58 eV off on average (28% of the gap). That failed our check, as it did no better between like cases than predicting no change. On Si its +1/0 levels were on average 0.31 eV too low (28%), and its 0/−1 levels 0.13 eV too high (12%). On SiC those of a C adatom over a second-layer C, which may not be the measured centre, were 2.01 eV too high (62%). Against 46 measured levels of main-group defects in bulk crystals, placed in the middle of such stacks' channels, HSE06 gave a value for 43, and was 0.13 eV off on average (7% of the gap). That missed our marks, but beat predicting no change between like cases. Against 24 measured levels of transition metals placed likewise, HSE06 was 0.18 eV off on average (13% of the gap). That passed our check. Against 9 measured levels in insulators, which are less surely assigned, HSE06 gave a value for 7, and was 0.54 eV off on average (8% of the insulator's calculated gap), mostly too low. That missed our marks, but beat predicting no change between like cases. Against 36 measured valence offsets at insulators, HSE06 was 0.73 eV off on average (36% of their size), mostly too low. That missed our marks, but beat predicting no change between like cases. HSE06's isotropic hyperfine couplings were a median of 22% from 9 measured ones. That missed our marks, but beat predicting no change between like cases. A 4×4 k-mesh moved r²SCAN's formation energies of seven defects by up to 0.03 eV (about 1%) in a stack on Si that is 12 Å wide, and a Si vacancy's by 0.18 eV (about 5%) in one of 11 Å. The search for forms had one round unless the method says two, and it can miss a lower one, above all in a glass. After one round, a harder search put some charge over 0.1 eV lower in r²SCAN in 18 of 70 random defects, by 0.55 eV on average (19% of those formation energies) and up to 1.3. After two, a third round did so in 8 of 50 others, by 0.47 eV on average (23% of those formation energies) and up to 1.0. A state with fewer than two unpaired electrons had our DFT code's light search for lower electronic states, and its standard one lowered none of 180 such states. In 139 defects, VASP's r²SCAN levels on the same structures differed by 0.02 eV on average (0.8% of the first layer's HSE06 gap).", "notes": ["At a level outside the gap of Si₀.₇₅Ge₀.₂₅, one of the two charges would in time give its carrier to those bands. It stays at the defect here, since this thin cell's gap is wider or its own atoms hold it."], "conventions": "Edges, levels and orbitals count from each functional's own valence edge of Si₀.₇₅Ge₀.₂₅, where that layer comes nearest to the defect. A formation energy has the Fermi level there, and exchanges atoms with Ge. A solid element has its r²SCAN structure, a dense k-mesh, and no spin unless it's Cr, Mn, Fe, Co or Ni. Atoms keep their numbers in the clean stack. The near atoms' places count from the defect's centre, with z across the layers. Each is at its periodic image nearest that, so a bond may cross the cell's edge. An IAO charge is an atom's charge in our DFT code's intrinsic atomic orbitals. A distortion includes any shift of whole layers against each other, which so small a cell can exaggerate.", "the_site_in_the_clean_stack_in_HSE06": {"atoms": [{"atom": "Ge69", "bonds_angstrom": ["Si 2.385", "Si 2.386", "Ge 2.433", "Ge 2.435"], "bond_angles_degrees": [108.4, 108.8, 108.8, 109.3, 110.2, 111.3], "iao_charge": -0.04}], "distances_between_its_neighbours_angstrom": [3.91, 3.92, 3.93, 3.94, 3.95, 3.96]}, "band_edges_eV": {"HSE06": {"Si₀.₇₅Ge₀.₂₅": {"valence": 0.0, "conduction": 0.9}, "amorphous SiO₂": {"valence": -3.83, "conduction": 3.64}}, "HISS": {"Si₀.₇₅Ge₀.₂₅": {"valence": 0.0, "conduction": 1.16}, "amorphous SiO₂": {"valence": -4.33, "conduction": 4.21}}, "TASK": {"Si₀.₇₅Ge₀.₂₅": {"valence": 0.0, "conduction": 0.82}, "amorphous SiO₂": {"valence": -3.57, "conduction": 4.93}}, "r²SCAN": {"Si₀.₇₅Ge₀.₂₅": {"valence": 0.0, "conduction": 0.55}, "amorphous SiO₂": {"valence": -3.22, "conduction": 3.14}}, "G₀W₀ from HSE06, in the bulk crystal, on HSE06's scale, with no like correction to the defect's levels": {"known_error": "G₀W₀'s edges aren't shown to be better than the hybrids'. It has no vertex terms or vibrations, its gap of Si is 1.41 eV, or 26% over the 1.12 measured at room temperature, and a start from r²SCAN made seven crystals' gaps 6 to 15% narrower.", "Si₀.₇₅Ge₀.₂₅": {"valence": -0.55, "conduction": 0.61}}}, "lowest held charges as the Fermi level rises through the gap of Si₀.₇₅Ge₀.₂₅": {"HSE06": ["0", "−1", "−2"], "HISS": ["+1", "0", "−1"], "TASK": ["0", "−1", "−2"], "r²SCAN": ["0", "−1"]}, "charge_transition_levels": [{"charges": "+2/+1", "eV": {"HSE06": -0.32, "HISS": -0.17, "TASK": -0.59, "r²SCAN": -0.46}, "against Si₀.₇₅Ge₀.₂₅": {"under the valence edge": ["HSE06", "HISS", "TASK", "r²SCAN"]}, "in_HSE06": {"both_charges_can_be_the_lowest": true, "from the edges of Si₀.₇₅Ge₀.₂₅, eV": {"over_valence": -0.32, "under_conduction": 1.21}, "from the edges of amorphous SiO₂, eV": {"over_valence": 3.51, "under_conduction": 3.96}, "at the fixed atoms of charge +2": {"vertical_level_eV": -0.16, "relaxation_energy_eV": 0.16}, "at the fixed atoms of charge +1": {"vertical_level_eV": -0.49, "relaxation_energy_eV": 0.17}, "eV in a cell of twice the area": -0.29}}, {"charges": "+1/0", "eV": {"HSE06": -0.18, "HISS": 0.08, "TASK": -0.34, "r²SCAN": -0.26}, "against Si₀.₇₅Ge₀.₂₅": {"under the valence edge": ["HSE06", "TASK", "r²SCAN"], "in the gap": ["HISS"]}, "in_HSE06": {"both_charges_can_be_the_lowest": true, "from the edges of Si₀.₇₅Ge₀.₂₅, eV": {"over_valence": -0.18, "under_conduction": 1.07}, "from the edges of amorphous SiO₂, eV": {"over_valence": 3.65, "under_conduction": 3.82}, "at the fixed atoms of charge +1": {"vertical_level_eV": 0.15, "relaxation_energy_eV": 0.33}, "at the fixed atoms of charge 0": {"vertical_level_eV": -0.44, "relaxation_energy_eV": 0.27}, "eV in a cell of twice the area": -0.25}}, {"charges": "0/−1", "eV": {"HSE06": 0.49, "HISS": 0.67, "TASK": 0.33, "r²SCAN": 0.25}, "against Si₀.₇₅Ge₀.₂₅": {"in the gap": ["HSE06", "HISS", "TASK", "r²SCAN"]}, "in_HSE06": {"both_charges_can_be_the_lowest": true, "from the edges of Si₀.₇₅Ge₀.₂₅, eV": {"over_valence": 0.49, "under_conduction": 0.41}, "from the edges of amorphous SiO₂, eV": {"over_valence": 4.32, "under_conduction": 3.16}, "at the fixed atoms of charge 0": {"vertical_level_eV": 0.7, "relaxation_energy_eV": 0.22}, "at the fixed atoms of charge −1": {"vertical_level_eV": 0.27, "relaxation_energy_eV": 0.22}, "eV in a cell of twice the area": 0.5}}, {"charges": "−1/−2", "eV": {"HSE06": 0.84, "HISS": 1.19, "TASK": 0.75, "r²SCAN": 0.64}, "against Si₀.₇₅Ge₀.₂₅": {"in the gap": ["HSE06", "TASK"], "over the conduction edge": ["HISS", "r²SCAN"]}, "in_HSE06": {"both_charges_can_be_the_lowest": true, "mass_weighted_distortion_angstrom_root_u": 5.5, "from the edges of Si₀.₇₅Ge₀.₂₅, eV": {"over_valence": 0.84, "under_conduction": 0.06}, "from the edges of amorphous SiO₂, eV": {"over_valence": 4.67, "under_conduction": 2.81}, "at the fixed atoms of charge −1": {"vertical_level_eV": 1.01, "relaxation_energy_eV": 0.17}, "at the fixed atoms of charge −2": {"vertical_level_eV": 0.56, "relaxation_energy_eV": 0.28}, "eV in a cell of twice the area": 0.84}}, {"charges": "−2/−3", "eV": {"HSE06": 1.21, "HISS": 1.46, "TASK": 1.17, "r²SCAN": 0.93}, "against Si₀.₇₅Ge₀.₂₅": {"over the conduction edge": ["HSE06", "HISS", "TASK", "r²SCAN"]}, "in_HSE06": {"both_charges_can_be_the_lowest": true, "from the edges of Si₀.₇₅Ge₀.₂₅, eV": {"over_valence": 1.21, "under_conduction": -0.31}, "from the edges of amorphous SiO₂, eV": {"over_valence": 5.04, "under_conduction": 2.44}, "at the fixed atoms of charge −2": {"vertical_level_eV": 1.38, "relaxation_energy_eV": 0.18}, "at the fixed atoms of charge −3": {"vertical_level_eV": 1.05, "relaxation_energy_eV": 0.16}, "eV in a cell of twice the area": 1.2}}], "U = E(q+1) + E(q−1) − 2E(q), in eV, by q": {"+1": {"HSE06": 0.14, "HISS": 0.25, "TASK": 0.24, "r²SCAN": 0.21}, "0": {"HSE06": 0.67, "HISS": 0.59, "TASK": 0.68, "r²SCAN": 0.5}, "−1": {"HSE06": 0.35, "HISS": 0.53, "TASK": 0.42, "r²SCAN": 0.39}, "−2": {"HSE06": 0.37, "HISS": 0.27, "TASK": 0.42, "r²SCAN": 0.29}, "−3": {"r²SCAN": 0.34}}, "charge_states": [{"charge": "+2", "formation_energy_eV": {"HSE06": 4.11, "HISS": 4.31, "r²SCAN": 4.2}, "in_HSE06": {"net_spin_moment_mu_B": 0, "atoms": [{"atom": "Si71", "bonds_angstrom": {"Si49": 2.34, "Si79": 2.344, "Si64": 2.347}, "bond_angles_degrees": [110.9, 111.0, 111.2], "iao_charge": 0.02, "iao_charge_in_the_clean_stack": 0.02}, {"atom": "Si65", "bonds_angstrom": {"Si70": 2.343, "Si57": 2.355, "Si75": 2.359}, "bond_angles_degrees": [110.5, 111.4, 113.5], "iao_charge": 0.06, "iao_charge_in_the_clean_stack": 0.02}, {"atom": "Ge58", "bonds_angstrom": {"Si50": 2.387, "Si60": 2.394, "Si42": 2.398}, "bond_angles_degrees": [110.8, 111.0, 111.1], "iao_charge": -0.01, "iao_charge_in_the_clean_stack": -0.07}, {"atom": "Ge81", "bonds_angstrom": {"Si90": 2.368, "Si82": 2.383, "Si76": 2.397}, "bond_angles_degrees": [111.3, 111.5, 111.8], "iao_charge": 0.03, "iao_charge_in_the_clean_stack": -0.06}], "distances_across_the_defect_angstrom": {"Si71–Ge58": 3.89, "Si65–Ge58": 3.9, "Si71–Ge81": 3.95, "Si65–Ge81": 3.96, "Si71–Si65": 3.97, "Ge58–Ge81": 3.97}, "largest_move_of_a_host_atom_angstrom": {"within 5 Å": 0.07, "beyond": 0.13}, "localised_orbitals": [{"eV": -0.14, "spin": "both", "filling": 0.0, "share_on_the_near_atoms": 0.66, "largest_shares": {"Si65": 0.22, "Si71": 0.11, "Ge58": 0.08, "Ge81": 0.05}}, {"eV": 0.02, "spin": "both", "filling": 0.0, "share_on_the_near_atoms": 0.63, "largest_shares": {"Ge81": 0.25, "Ge58": 0.16, "Si90": 0.04, "Si42": 0.04}}, {"eV": 0.14, "spin": "both", "filling": 0.0, "share_on_the_near_atoms": 0.66, "largest_shares": {"Si71": 0.2, "Si65": 0.12, "Ge58": 0.08, "Ge81": 0.05}}], "included_correction_for_periodic_images_eV": 0.11, "near_atoms_angstrom": {"Si71": [1.31, -1.99, 0.0], "Ge58": [-1.4, 0.01, -1.93], "Si65": [1.34, 1.98, 0.02], "Ge81": [-1.43, -0.01, 2.04], "Si49": [2.64, -1.92, -1.93], "Si57": [2.65, 1.9, -1.94], "Si79": [2.63, -1.94, 1.94], "Si75": [2.62, 1.92, 2.01], "Si70": [-0.09, 3.83, 0.01], "Si50": [-2.74, -1.97, -1.86], "Si60": [-2.77, 1.97, -1.82], "Si64": [-0.09, -3.87, -0.01], "Si90": [0.06, 0.0, 3.88], "Si42": [-0.02, 0.03, -3.89], "Si82": [-2.75, -1.99, 1.98], "Si76": [-2.8, 1.95, 2.01], "Si47": [1.32, 1.93, -3.86]}}, "change of HSE06's formation energy in a cell of twice the area, eV": 0.1}, {"charge": "+1", "formation_energy_eV": {"HSE06": 3.8, "HISS": 4.14, "r²SCAN": 3.74}, "in_HSE06": {"net_spin_moment_mu_B": 1, "atoms": [{"atom": "Si71", "bonds_angstrom": {"Si64": 2.329, "Si49": 2.351, "Si79": 2.351}, "bond_angles_degrees": [108.9, 111.0, 111.2], "iao_charge": 0.06, "iao_charge_in_the_clean_stack": 0.02}, {"atom": "Si65", "bonds_angstrom": {"Si70": 2.334, "Si75": 2.342, "Si57": 2.345}, "bond_angles_degrees": [109.9, 110.1, 112.5], "iao_charge": -0.05, "iao_charge_in_the_clean_stack": 0.02}, {"atom": "Ge58", "bonds_angstrom": {"Si50": 2.394, "Si60": 2.431, "Si42": 2.478}, "bond_angles_degrees": [102.9, 105.3, 107.8], "iao_charge": -0.05, "iao_charge_in_the_clean_stack": -0.07}, {"atom": "Ge81", "bonds_angstrom": {"Si82": 2.404, "Si90": 2.448, "Si76": 2.45}, "bond_angles_degrees": [100.9, 103.6, 105.6], "iao_charge": -0.06, "iao_charge_in_the_clean_stack": -0.06}], "distances_across_the_defect_angstrom": {"Ge58–Ge81": 3.29, "Si71–Ge81": 3.6, "Si71–Ge58": 3.63, "Si65–Ge81": 3.73, "Si65–Ge58": 3.77, "Si71–Si65": 3.96}, "largest_move_of_a_host_atom_angstrom": {"within 5 Å": 0.35, "beyond": 0.21}, "hirshfeld_spins": {"Si65": 0.45}, "hyperfine_couplings_MHz": [{"atom": "Si65", "isotope": "Si-29", "isotropic": -308.0, "principal_values": [-422.0, -251.9, -250.2]}, {"atom": "Si71", "isotope": "Si-29", "isotropic": -26.7, "principal_values": [-31.4, -25.5, -23.1]}, {"atom": "Ge81", "isotope": "Ge-73", "isotropic": -25.8, "principal_values": [-29.4, -24.3, -23.7]}, {"atom": "Ge58", "isotope": "Ge-73", "isotropic": -18.9, "principal_values": [-21.7, -17.6, -17.2]}], "localised_orbitals": [{"eV": -0.51, "spin": "up", "filling": 1.0, "share_on_the_near_atoms": 0.6, "largest_shares": {"Si65": 0.28, "Ge81": 0.05, "Ge58": 0.04}}, {"eV": 0.18, "spin": "down", "filling": 0.0, "share_on_the_near_atoms": 0.61, "largest_shares": {"Si71": 0.22, "Ge81": 0.11, "Si65": 0.04, "Si76": 0.04}}, {"eV": 0.19, "spin": "up", "filling": 0.0, "share_on_the_near_atoms": 0.63, "largest_shares": {"Ge81": 0.2, "Ge58": 0.13, "Si42": 0.06, "Si71": 0.05}}, {"eV": 0.27, "spin": "down", "filling": 0.0, "share_on_the_near_atoms": 0.62, "largest_shares": {"Ge58": 0.22, "Ge81": 0.13, "Si42": 0.06, "Si90": 0.05}}], "included_correction_for_periodic_images_eV": 0.02, "near_atoms_angstrom": {"Ge81": [-1.31, -0.06, 1.65], "Ge58": [-1.35, -0.05, -1.64], "Si71": [1.26, -1.98, 0.0], "Si65": [1.35, 1.98, 0.03], "Si90": [0.01, 0.0, 3.71], "Si42": [-0.05, 0.03, -3.75], "Si49": [2.62, -1.9, -1.91], "Si79": [2.62, -1.92, 1.92], "Si60": [-2.75, 1.92, -1.8], "Si57": [2.67, 1.94, -1.91], "Si70": [-0.05, 3.85, 0.01], "Si75": [2.65, 1.97, 1.99], "Si50": [-2.76, -1.97, -1.84], "Si76": [-2.75, 1.89, 1.96], "Si64": [-0.09, -3.88, -0.01], "Si82": [-2.74, -1.97, 1.96], "Si47": [1.31, 1.92, -3.82]}}, "change of HSE06's formation energy in a cell of twice the area, eV": 0.14}, {"charge": "0", "formation_energy_eV": {"HSE06": 3.62, "HISS": 4.22, "r²SCAN": 3.48}, "in_HSE06": {"net_spin_moment_mu_B": 0, "atoms": [{"atom": "Si71", "bonds_angstrom": {"Si49": 2.346, "Si64": 2.355, "Si79": 2.476}, "bond_angles_degrees": [100.9, 102.0, 107.8], "iao_charge": 0.0, "iao_charge_in_the_clean_stack": 0.02}, {"atom": "Si65", "bonds_angstrom": {"Si70": 2.349, "Si75": 2.36, "Si57": 2.497}, "bond_angles_degrees": [101.0, 102.7, 107.5], "iao_charge": 0.01, "iao_charge_in_the_clean_stack": 0.02}, {"atom": "Ge58", "bonds_angstrom": {"Si50": 2.393, "Si42": 2.415, "Si60": 2.538}, "bond_angles_degrees": [100.0, 100.0, 107.3], "iao_charge": -0.1, "iao_charge_in_the_clean_stack": -0.07}, {"atom": "Ge81", "bonds_angstrom": {"Si90": 2.391, "Si76": 2.416, "Si82": 2.55}, "bond_angles_degrees": [98.5, 98.9, 105.9], "iao_charge": -0.07, "iao_charge_in_the_clean_stack": -0.06}], "distances_across_the_defect_angstrom": {"Si65–Ge81": 2.93, "Si71–Ge58": 2.98, "Ge58–Ge81": 3.53, "Si71–Ge81": 3.58, "Si65–Ge58": 3.61, "Si71–Si65": 3.63}, "largest_move_of_a_host_atom_angstrom": {"within 5 Å": 0.54, "beyond": 0.22}, "localised_orbitals": [{"eV": 0.68, "spin": "both", "filling": 0.0, "share_on_the_near_atoms": 0.63, "largest_shares": {"Ge81": 0.13, "Si65": 0.13, "Si82": 0.06, "Ge58": 0.06}}, {"eV": 0.82, "spin": "both", "filling": 0.0, "share_on_the_near_atoms": 0.62, "largest_shares": {"Si71": 0.15, "Ge58": 0.1, "Si65": 0.07, "Ge81": 0.05}}], "included_correction_for_periodic_images_eV": 0.0, "near_atoms_angstrom": {"Ge58": [-1.09, -0.32, -1.72], "Ge81": [-1.05, 0.32, 1.75], "Si65": [1.04, 1.79, 0.3], "Si71": [1.03, -1.81, -0.25], "Si57": [2.48, 1.78, -1.74], "Si79": [2.48, -1.81, 1.76], "Si60": [-2.6, 1.73, -1.74], "Si82": [-2.55, -1.74, 1.87], "Si49": [2.63, -2.0, -1.95], "Si70": [-0.06, 3.85, 0.07], "Si90": [0.03, 0.11, 3.87], "Si75": [2.61, 2.01, 2.04], "Si64": [-0.07, -3.88, -0.07], "Si42": [-0.05, -0.09, -3.88], "Si50": [-2.74, -2.05, -1.91], "Si76": [-2.74, 2.02, 2.03], "Si47": [1.29, 1.82, -3.78]}}, "change of HSE06's formation energy in a cell of twice the area, eV": 0.07, "higher_forms_without_the_electronic_search": {"HSE06": [{"eV_higher": 0.15, "net_spin_moment_mu_B": 2}], "r²SCAN": [{"eV_higher": 0.08, "net_spin_moment_mu_B": 2}]}}, {"charge": "−1", "formation_energy_eV": {"HSE06": 4.1, "HISS": 4.89, "r²SCAN": 3.73}, "in_HSE06": {"net_spin_moment_mu_B": 1, "atoms": [{"atom": "Si71", "bonds_angstrom": {"Si49": 2.364, "Si64": 2.367, "Si79": 2.484}, "bond_angles_degrees": [99.6, 100.0, 106.7], "iao_charge": 0.04, "iao_charge_in_the_clean_stack": 0.02}, {"atom": "Si65", "bonds_angstrom": {"Si70": 2.343, "Si75": 2.349, "Si57": 2.399}, "bond_angles_degrees": [105.4, 106.0, 107.0], "iao_charge": -0.09, "iao_charge_in_the_clean_stack": 0.02}, {"atom": "Ge58", "bonds_angstrom": {"Si50": 2.412, "Si42": 2.429, "Si60": 2.544}, "bond_angles_degrees": [98.4, 99.0, 106.5], "iao_charge": -0.07, "iao_charge_in_the_clean_stack": -0.07}, {"atom": "Ge81", "bonds_angstrom": {"Si90": 2.399, "Si76": 2.421, "Si82": 2.466}, "bond_angles_degrees": [98.9, 99.2, 100.1], "iao_charge": -0.24, "iao_charge_in_the_clean_stack": -0.06}], "distances_across_the_defect_angstrom": {"Si71–Ge58": 2.86, "Si65–Ge81": 3.31, "Ge58–Ge81": 3.39, "Si71–Ge81": 3.42, "Si65–Ge58": 3.57, "Si71–Si65": 3.6}, "largest_move_of_a_host_atom_angstrom": {"within 5 Å": 0.57, "beyond": 0.23}, "hirshfeld_spins": {"Si65": 0.32, "Ge81": 0.14, "Si82": 0.07, "Si57": 0.06}, "hyperfine_couplings_MHz": [{"atom": "Si65", "isotope": "Si-29", "isotropic": -401.9, "principal_values": [-476.6, -366.2, -362.9]}, {"atom": "Ge81", "isotope": "Ge-73", "isotropic": -164.9, "principal_values": [-175.7, -160.6, -158.3]}, {"atom": "Si82", "isotope": "Si-29", "isotropic": -78.0, "principal_values": [-93.5, -71.3, -69.1]}, {"atom": "Si57", "isotope": "Si-29", "isotropic": -40.7, "principal_values": [-50.1, -37.0, -34.8]}], "localised_orbitals": [{"eV": -0.12, "spin": "up", "filling": 1.0, "share_on_the_near_atoms": 0.55, "largest_shares": {"Si65": 0.14, "Ge58": 0.08, "Si71": 0.04, "Ge81": 0.04}}, {"eV": 0.09, "spin": "down", "filling": 1.0, "share_on_the_near_atoms": 0.62, "largest_shares": {"Ge81": 0.14, "Si65": 0.09, "Ge58": 0.08, "Si71": 0.04}}, {"eV": 0.28, "spin": "up", "filling": 1.0, "share_on_the_near_atoms": 0.65, "largest_shares": {"Ge81": 0.2, "Si65": 0.16, "Si82": 0.07, "Si57": 0.04}}, {"eV": 1.0, "spin": "down", "filling": 0.0, "share_on_the_near_atoms": 0.64, "largest_shares": {"Si65": 0.15, "Ge81": 0.09, "Si71": 0.07, "Ge58": 0.07}}, {"eV": 1.08, "spin": "up", "filling": 0.0, "share_on_the_near_atoms": 0.59, "largest_shares": {"Si71": 0.18, "Ge58": 0.12, "Si60": 0.06, "Si79": 0.06}}, {"eV": 1.16, "spin": "down", "filling": 0.0, "share_on_the_near_atoms": 0.62, "largest_shares": {"Si71": 0.13, "Si65": 0.12, "Ge58": 0.07, "Ge81": 0.05}}], "included_correction_for_periodic_images_eV": 0.03, "near_atoms_angstrom": {"Ge58": [-1.03, -0.29, -1.67], "Si71": [0.99, -1.72, -0.24], "Ge81": [-1.15, 0.12, 1.69], "Si65": [1.2, 1.85, 0.12], "Si79": [2.45, -1.79, 1.77], "Si60": [-2.57, 1.74, -1.72], "Si57": [2.6, 1.88, -1.82], "Si82": [-2.66, -1.81, 1.97], "Si49": [2.63, -1.95, -1.93], "Si64": [-0.08, -3.83, -0.04], "Si90": [-0.07, 0.08, 3.84], "Si70": [-0.02, 3.85, 0.05], "Si75": [2.61, 2.02, 2.0], "Si50": [-2.71, -2.01, -1.87], "Si42": [-0.02, -0.05, -3.87], "Si76": [-2.74, 1.9, 2.06], "Si47": [1.33, 1.85, -3.8]}}, "change of HSE06's formation energy in a cell of twice the area, eV": 0.08, "higher_forms_without_the_electronic_search": {"r²SCAN": [{"eV_higher": 0.12, "net_spin_moment_mu_B": 1}]}}, {"charge": "−2", "formation_energy_eV": {"HSE06": 4.94, "HISS": 6.08, "r²SCAN": 4.37}, "in_HSE06": {"net_spin_moment_mu_B": 0, "atoms": [{"atom": "Si71", "bonds_angstrom": {"Si64": 2.396, "Si49": 2.466, "Si79": 2.496}, "bond_angles_degrees": [93.1, 97.4, 98.2], "iao_charge": 0.09, "iao_charge_in_the_clean_stack": 0.02}, {"atom": "Si65", "bonds_angstrom": {"Si70": 2.352, "Si57": 2.368, "Si75": 2.369}, "bond_angles_degrees": [101.4, 102.2, 104.1], "iao_charge": -0.26, "iao_charge_in_the_clean_stack": 0.02}, {"atom": "Ge58", "bonds_angstrom": {"Si42": 2.411, "Si50": 2.422, "Si60": 2.506}, "bond_angles_degrees": [98.4, 99.5, 106.2], "iao_charge": -0.14, "iao_charge_in_the_clean_stack": -0.07}, {"atom": "Ge81", "bonds_angstrom": {"Si90": 2.399, "Si82": 2.423, "Si76": 2.503}, "bond_angles_degrees": [97.1, 97.8, 103.4], "iao_charge": -0.18, "iao_charge_in_the_clean_stack": -0.06}], "distances_across_the_defect_angstrom": {"Si71–Ge58": 2.83, "Si71–Ge81": 2.89, "Si71–Si65": 3.32, "Si65–Ge81": 3.4, "Ge58–Ge81": 3.41, "Si65–Ge58": 3.43}, "largest_move_of_a_host_atom_angstrom": {"within 5 Å": 0.7, "beyond": 0.18}, "localised_orbitals": [{"eV": 0.43, "spin": "both", "filling": 1.0, "share_on_the_near_atoms": 0.61, "largest_shares": {"Ge58": 0.14, "Ge81": 0.12, "Si42": 0.05, "Si71": 0.04}}, {"eV": 0.56, "spin": "both", "filling": 1.0, "share_on_the_near_atoms": 0.69, "largest_shares": {"Si65": 0.29, "Ge81": 0.06, "Si71": 0.05, "Si57": 0.05}}, {"eV": 1.39, "spin": "both", "filling": 0.0, "share_on_the_near_atoms": 0.57, "largest_shares": {"Si71": 0.15, "Ge58": 0.07, "Ge81": 0.07, "Si79": 0.05}}], "included_correction_for_periodic_images_eV": 0.14, "near_atoms_angstrom": {"Si71": [0.8, -1.53, -0.03], "Ge58": [-1.05, -0.18, -1.71], "Ge81": [-1.08, -0.17, 1.71], "Si65": [1.17, 1.76, 0.03], "Si79": [2.46, -1.82, 1.81], "Si49": [2.5, -1.83, -1.79], "Si60": [-2.6, 1.79, -1.77], "Si76": [-2.63, 1.78, 1.96], "Si57": [2.63, 1.97, -1.83], "Si64": [-0.07, -3.76, -0.01], "Si75": [2.59, 2.01, 1.91], "Si50": [-2.71, -1.94, -1.88], "Si70": [0.05, 3.83, 0.02], "Si90": [-0.03, 0.01, 3.86], "Si82": [-2.71, -1.93, 2.01], "Si42": [-0.06, 0.02, -3.89], "Si47": [1.33, 1.9, -3.8]}}, "change of HSE06's formation energy in a cell of twice the area, eV": 0.09, "higher_forms_without_the_electronic_search": {"HSE06": [{"eV_higher": 0.06, "net_spin_moment_mu_B": 2}], "r²SCAN": [{"eV_higher": 0.01, "net_spin_moment_mu_B": 2}]}}, {"charge": "−3", "formation_energy_eV": {"HSE06": 6.15, "HISS": 7.54, "r²SCAN": 5.3}, "in_HSE06": {"net_spin_moment_mu_B": 1, "atoms": [{"atom": "Si71", "bonds_angstrom": {"Si64": 2.372, "Si49": 2.382, "Si79": 2.402}, "bond_angles_degrees": [100.9, 102.2, 103.4], "iao_charge": -0.03, "iao_charge_in_the_clean_stack": 0.02}, {"atom": "Si65", "bonds_angstrom": {"Si70": 2.362, "Si75": 2.375, "Si57": 2.376}, "bond_angles_degrees": [99.9, 100.6, 103.3], "iao_charge": -0.21, "iao_charge_in_the_clean_stack": 0.02}, {"atom": "Ge58", "bonds_angstrom": {"Si50": 2.438, "Si42": 2.439, "Si60": 2.483}, "bond_angles_degrees": [97.4, 98.2, 101.2], "iao_charge": -0.18, "iao_charge_in_the_clean_stack": -0.07}, {"atom": "Ge81", "bonds_angstrom": {"Si90": 2.427, "Si82": 2.435, "Si76": 2.463}, "bond_angles_degrees": [96.2, 97.4, 98.5], "iao_charge": -0.23, "iao_charge_in_the_clean_stack": -0.06}], "distances_across_the_defect_angstrom": {"Si71–Ge58": 3.1, "Ge58–Ge81": 3.2, "Si71–Ge81": 3.2, "Si65–Ge81": 3.27, "Si65–Ge58": 3.27, "Si71–Si65": 3.38}, "largest_move_of_a_host_atom_angstrom": {"within 5 Å": 0.53, "beyond": 0.12}, "hirshfeld_spins": {"Si71": 0.28, "Ge58": 0.07, "Si60": 0.05, "Si79": 0.05}, "hyperfine_couplings_MHz": [{"atom": "Si71", "isotope": "Si-29", "isotropic": -533.7, "principal_values": [-595.1, -504.2, -501.7]}, {"atom": "Ge58", "isotope": "Ge-73", "isotropic": -88.9, "principal_values": [-92.9, -88.0, -85.9]}, {"atom": "Si60", "isotope": "Si-29", "isotropic": -66.9, "principal_values": [-81.2, -60.4, -59.1]}, {"atom": "Si79", "isotope": "Si-29", "isotropic": -30.7, "principal_values": [-39.2, -27.7, -25.4]}], "localised_orbitals": [{"eV": 0.86, "spin": "down", "filling": 1.0, "share_on_the_near_atoms": 0.62, "largest_shares": {"Ge81": 0.15, "Ge58": 0.15, "Si42": 0.07, "Si90": 0.05}}, {"eV": 0.9, "spin": "up", "filling": 1.0, "share_on_the_near_atoms": 0.66, "largest_shares": {"Si65": 0.2, "Si71": 0.08, "Ge81": 0.07, "Si82": 0.05}}, {"eV": 1.0, "spin": "down", "filling": 1.0, "share_on_the_near_atoms": 0.69, "largest_shares": {"Si65": 0.27, "Ge81": 0.07, "Si82": 0.05, "Si57": 0.05}}, {"eV": 1.08, "spin": "up", "filling": 1.0, "share_on_the_near_atoms": 0.61, "largest_shares": {"Si71": 0.14, "Si65": 0.09, "Ge58": 0.08, "Ge81": 0.05}}, {"eV": 1.67, "spin": "down", "filling": 0.0, "share_on_the_near_atoms": 0.59, "largest_shares": {"Si71": 0.21, "Ge58": 0.06, "Si60": 0.05, "Si79": 0.05}}], "included_correction_for_periodic_images_eV": 0.31, "near_atoms_angstrom": {"Ge58": [-1.06, -0.09, -1.6], "Ge81": [-1.13, -0.05, 1.6], "Si71": [1.07, -1.7, -0.03], "Si65": [1.17, 1.67, 0.03], "Si60": [-2.65, 1.81, -1.8], "Si79": [2.56, -1.89, 1.85], "Si49": [2.6, -1.9, -1.84], "Si57": [2.63, 1.95, -1.82], "Si70": [0.05, 3.76, 0.02], "Si50": [-2.68, -1.89, -1.87], "Si90": [-0.07, 0.01, 3.78], "Si75": [2.59, 1.99, 1.91], "Si64": [-0.03, -3.8, -0.01], "Si76": [-2.7, 1.81, 2.01], "Si42": [-0.1, 0.02, -3.83], "Si82": [-2.69, -1.87, 2.01], "Si47": [1.32, 1.88, -3.79]}}, "change of HSE06's formation energy in a cell of twice the area, eV": 0.08}], "HSE06's levels beyond that range, without the electronic search, eV": {"−3/−4": 1.51}, "charges_tried_and_not_held": {"r²SCAN": {"+4": "a hole lay in the stack's own filled states, wholly or in part", "+3": "a hole lay in the stack's own filled states, wholly or in part"}}, "agreement_of_the_functionals": {"formation_energies_of_one_sign": "6 of 6"}, "run_times": ["r²SCAN relaxation in our DFT code, 72 runs (230 to 231 atoms): 51 to 1,121 s each on 16 vCPUs (AMD EPYC, AMD EPYC 9755, Intel Xeon, Intel Xeon 6975P-C).", "search of the defect's forms with the learned potential PET-MAD, 2 runs (230 atoms): 342 to 425 s each on 16 vCPUs (AMD EPYC).", "r²SCAN single point with a search for lower states in our DFT code, 8 runs (230 to 231 atoms): 155 to 744 s each on 16 vCPUs (AMD EPYC, Intel Xeon).", "r²SCAN rough single points on the proposed forms in our DFT code, 4 runs (230 atoms): 20 to 480 s each on 16 vCPUs (AMD EPYC, AMD EPYC 9R45, Intel Xeon).", "relaxations with a learned potential, and not DFT, 14 runs (230 atoms): 5 to 12 s each on one shared H100.", "HSE06 relaxation in our DFT code, 10 runs (230 to 231 atoms): 259 to 2,126 s each on 16 vCPUs (AMD EPYC, AMD EPYC 9755, Intel Xeon).", "HSE06 single point with a search for lower states in our DFT code (231 atoms): 31 s on one H200.", "HSE06 single point with a search for lower states in our DFT code, 16 runs (230 atoms): 479 to 6,620 s each on 32 vCPUs (AMD EPYC, Intel Xeon).", "HISS single point with a search for lower states in our DFT code, 6 runs (230 atoms): 593 to 1,366 s each on 32 vCPUs (AMD EPYC, Intel Xeon).", "HISS single point with a search for lower states in our DFT code (231 atoms): 48 s on one H200.", "TASK single point with a search for lower states in our DFT code, 7 runs (230 to 231 atoms): 124 to 480 s each on 16 vCPUs (AMD EPYC, AMD EPYC 9755, Intel Xeon, Intel Xeon 6975P-C).", "HSE06 relaxation in our DFT code (462 atoms): 39 s on one H200.", "HSE06 relaxation in our DFT code, 6 runs (461 atoms): 37 to 267 s each on one H100."]}